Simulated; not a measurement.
{"title": "the dangling bond of (*Si)₂(*SiH)Si• taking Br from Br₂, on Si(100)-(2×1), with one H on each dimer atom", "sort": "a dangling bond's halogenation", "process": "chemical etching, by neutral molecules or atoms in a vacuum, with no ions, light or solvent", "equation": "(*Si)₂(*SiH)Si• + Br₂(g) → (*Si)₂(*SiH)SiBr + Br(g)", "notation": "A star marks an atom that is bound to the rest of the solid, a dot a dangling bond, and (g) one molecule or atom in the gas.", "surface": "Si(100)-(2×1), with one H on each dimer atom. On the reacting Si atom, H was taken off, which leaves a dangling bond.", "molecules": ["Br₂, bromine"], "series": [{"series": "A dangling bond takes a halogen from a molecule (the surface: Si(100)-(2×1), with one H on each dimer atom; the site: 1; the atom's end groups: none; the atom's bonds to the solid: 3)", "what_changes": "the etchant", "here": "Br₂"}, {"series": "A dangling bond takes a halogen from a molecule (the etchant: Br₂; the atom's end groups: none; the atom's bonds to the solid: 3)", "what_changes": "the surface and its site", "here": "Si(100)-(2×1), with one H on each dimer atom; site 1; (*Si)₂(*SiH)Si"}], "method": {"slab": "The slab was cut from the bulk crystal, with 7 atomic layers and an H-capped back. The lowest 2 layers and their H are held. For this record DFT relaxed all but the 32 held atoms of the slab's 79 (Si₅₆H₂₃), in a periodic cell of 10.87 by 10.87 Å at 90° (1.18 nm²) that is 27.5 Å high. The cell's sides and the held atoms' places were set beforehand, with our DFT code, another plane-wave PAW code.", "dft": "Plane-wave PAW DFT in VASP 6.6.1, with a cutoff of 500 eV, a 2×2 mesh of k-points shifted from Γ by 0.5 and 0.5 of a step, Gaussian smearing of 0.01 eV and a dipole correction. Each gas is one molecule in a box, at the same cutoff. The PAW datasets are VASP's Br_GW, H_GW and Si, whose projectors are applied in real space on slabs. Structures were converged on r²SCAN+rVV10's own forces, to 0.03 eV/Å unless a doubt says otherwise, by our optimiser, in which a learned potential only chooses the next point. Each energy is then a single point from a fresh start, with its total moment held at a whole number. Where a closed shell on a slab had orbitals that polarise easily, or a narrow gap, a start with opposed moments was tried too, and a triplet if that won, if the gap was narrow or, in r²SCAN+rVV10, if one atom had filled and empty levels close together. A molecule with a small gap was tried at other total moments. Other methods began from r²SCAN+rVV10's moments, and on a slab kept an open shell's total. The lowest state is given, and that search can miss a lower one. The values in HSE06-D3(BJ), rev-vdW-DF2 and RPBE are such single points on r²SCAN+rVV10's structures, and not those methods' own minima or saddles. RPBE has no dispersion term, so can put a state that dispersion binds, as it does a large adsorbed molecule, far too high. Short launches in RPBE start each run, seed its spins, and print the charges of r²SCAN+rVV10's orbitals, which they then hold still. Their energies and forces, of which VASP can warn, aren't used. HSE06's exact exchange is on VASP's coarser grid (PRECFOCK = Fast), which by an estimate puts about 1% of such cases off by 0.02 to 0.05 eV, or over 10% of a small value.", "search": "Paths were searched with the potential PET-MAD (PET-MAD-S 1.6, learned from r²SCAN without spin), with D3(BJ) added. From 1 choice of reacting atoms it relaxed 240 poses with the bonds half made, tried to climb from 48 of them to saddles, and drove the bonds from 30 other starts, and found 26 paths, repeats included. One of the lowest paths was then tried in DFT. A lower path, or another reaction altogether, may exist. Any barrier between the gas and the path's start wasn't searched for in DFT. Beside those counts, a second search from 40 new starts, with another learned potential, offered DFT no further path. The lowest product was also sought by a second search, from new starts.", "clusters": "A value “on a cluster” is the slab's in HSE06-D3(BJ), plus the named method's less HSE06-D3(BJ)'s on H9Br2Si4, which is cut from each structure around the reacting atoms, with H on its 8 cut bonds. A gas is its own cluster. Those runs are PySCF's, all-electron and scalar-relativistic (X2C), with density fitting and no counterpoise correction. The functionals are in x2c-TZVPPall with added diffuse functions, and the VV10 and rVV10 terms are evaluated on densities that were converged without them. CCSD(T) is on restricted Hartree–Fock orbitals in x2c-TZVPPall, with a frozen core, and without the empty natural orbitals that MP2 and HSE06 hardly fill. MP2 adds those orbitals and the step to x2c-QZVPPall with diffuse functions, without extrapolating. Whatever the cluster leaves out, such as most of a molecule's binding by dispersion, stays the hybrid's. As a test of the cut, the change from r²SCAN+rVV10 to HSE06-D3(BJ) in the reaction energy differs by 0.03 eV between cluster and slab, or 2% of that value. In six steps of deposition, ωB97M-V's values on a cluster lay a mean 0.07 eV (6%) from its values on the whole slab in our DFT code, mostly binding more, and 0.19 eV (25%) for one adsorption.", "zero_point_terms": "They are harmonic, from the vibrations of 7 atoms at and around the reacting bonds, with all the others held. DFT's are from central differences of 0.03 Å, which soften the turning of an X–H, so that a free H₂'s or HF's reads up to about 200i cm⁻¹. "}, "known_errors": ["For five abstractions of H from silanes and germane by H or Br atoms in the gas, whose measured activation energies are 0.03 to 0.22 eV, r²SCAN+rVV10 and HSE06-D3(BJ) gave no barrier, and CCSD(T) on r²SCAN+rVV10's paths was 67% too low, so all missed our mark. These checks, and any counts of repeated searches, are from calculations in our DFT code, another code. The quickest 26 of 28 steps that were searched afresh in both codes had the same sort of outcome, though in one a search found only a part of the path. Their r²SCAN+rVV10 barriers and other energies differed by a mean 0.018 eV (under 2%), and by at most 0.05 eV but for two reaction energies (0.13 and 0.28 eV), whose searches probably found different products. The other 2 weren't compared.", "In a random 44 steps with a whole barrier, a harder search from another seed moved that by a mean 0.04 eV (3%), and lowered no highest saddle by over 0.05 eV, but in two it found only a barrier 0.3 or 0.5 eV (5 or 48%) higher. Of eight with a partial or stray path, it lowered one by 1.05 eV (75% of those barriers' mean). Of 11 with no barrier, it gave a saddle in one. ", "Energies are electronic ones, extrapolated to no smearing, with no zero-point, thermal or entropy terms and no spin–orbit coupling. They hold for this slab and coverage, and the slab's size wasn't varied for this case."], "doubts": ["Semilocal DFT spreads an unpaired electron too widely, which usually lowers a radical's barriers, and can remove them.", "Spin–orbit coupling is left out. It would lower the freed halogen atom, so the reaction energy is too high, and more so for Br than for Cl.", "This is the flat monohydride, whereas a wafer that was last cleaned in HF is rougher and richer in H."], "reacting_bonds": {"mechanism_searched": "The reacting Si atom takes Br from the molecule, whose rest leaves as a radical.", "site_and_mechanism": "directly", "bonds_to_form": ["Si49–Br80"], "bonds_to_break": ["Br80–Br81"]}, "outcome": "No barrier was found along this path. DFT followed it downhill to the reacted state. It starts 0.26 eV below the reactants apart, with the gas's nearest atom 3.7 Å from one of the surface's. The step's largest rise is from the path's end to the products apart.", "values": [{"quantity": "barrier from the path's start to its end", "definition": "No saddle was found, in r²SCAN+rVV10. The other methods didn't test that.", "eV": {"r²SCAN+rVV10": 0.0}}, {"quantity": "largest rise", "definition": "Each method's own largest rise from one state to a later one, between the reactants and the products, among the states that it calculated. In r²SCAN+rVV10 it's from the path's end to the products apart.", "eV": {"r²SCAN+rVV10": 0.57, "CCSD(T) on a cluster": 0.32, "HSE06-D3(BJ)": 0.51, "rev-vdW-DF2": 0.71, "RPBE": 0.24, "ωB97M-V on a cluster": 0.37}, "agreement": "The slab's 3 methods with dispersion span 0.20 eV, or 35% of r²SCAN+rVV10's value.", "zero_point_term_to_add_eV": {"r²SCAN+rVV10": 0.0}}, {"quantity": "reaction energy", "definition": "The energy of the products apart less that of the reactants apart. It's negative where the step releases energy. The surface after was relaxed from this path's end, and may not be in its lowest form.", "eV": {"r²SCAN+rVV10": -1.47, "CCSD(T) on a cluster": -1.65, "HSE06-D3(BJ)": -1.51, "rev-vdW-DF2": -1.3, "RPBE": -1.14, "ωB97M-V on a cluster": -1.71}, "agreement": "The slab's 3 methods with dispersion agree on the sign, and span 0.21 eV, or 14% of r²SCAN+rVV10's value. RPBE, without dispersion, has the same sign as r²SCAN+rVV10.", "zero_point_term_to_add_eV": {"r²SCAN+rVV10": 0.01}}, {"quantity": "reaction energy before anything leaves", "definition": "The energy of the path's end less that of the reactants apart.", "eV": {"r²SCAN+rVV10": -2.04, "CCSD(T) on a cluster": -1.97, "HSE06-D3(BJ)": -2.01, "rev-vdW-DF2": -2.01, "RPBE": -1.38, "ωB97M-V on a cluster": -2.08}, "agreement": "The slab's 3 methods with dispersion agree on the sign, and span 0.03 eV, or 1% of r²SCAN+rVV10's value. RPBE, without dispersion, has the same sign as r²SCAN+rVV10.", "zero_point_term_to_add_eV": {"r²SCAN+rVV10": 0.01}}, {"quantity": "desorption energy of what leaves", "definition": "The energy of the products apart less that of the path's end. It includes the surface's relaxation afterwards, and no barrier to it was searched for.", "eV": {"r²SCAN+rVV10": 0.57, "CCSD(T) on a cluster": 0.32, "HSE06-D3(BJ)": 0.51, "rev-vdW-DF2": 0.71, "RPBE": 0.24, "ωB97M-V on a cluster": 0.37}, "agreement": "The slab's 3 methods with dispersion agree on the sign, and span 0.20 eV, or 35% of r²SCAN+rVV10's value. RPBE, without dispersion, has the same sign as r²SCAN+rVV10.", "zero_point_term_to_add_eV": {"r²SCAN+rVV10": 0.0}}], "notes": ["A separate search over sites and conformers found no product of this equation alone that lies more than 0.05 eV below this path's.", "HSE06-D3(BJ)'s values, and any that build on them, are less sure for the path's end, where r²SCAN+rVV10's gap is under 0.3 eV, since exact exchange on so few k-points can open a false gap."], "states": {"about": "All of these are r²SCAN+rVV10's, unless a key names another method. An atom's number is its place in the cell, and a bonded neighbour is any atom within about 1.3 times the sum of the covalent radii, which at a saddle can be a mere contact. Energies count from the surface before the step, with any arriving gas far away. Stiff vibrations are the harmonic ones above 1300 cm⁻¹, of the atoms around the reacting bonds alone. An atom's moment is that within its Voronoi cell. A slab's gap and edges are those of the whole thin slab at its k-points, surface states and underside included, so they aren't the material's own. Those points omit Γ, so they can overstate even the slab's gap, and serve only to compare states. Where a molecule has no bound empty level, its LUMO is a state of its box. The dipole is the whole cell's, and is positive where its positive end is on top. Bader's charges are left out where their basins were doubtful, and on a slab with covalent bonds between like atoms, where their signs can mislead. Hirshfeld's are on another scale, and are usually several times smaller. ", "in_order": [{"state": "the surface before the step", "is": "a minimum", "stiff_vibrations_per_cm": [2159], "bonded_neighbours_Å": {"Si49": "Si48 2.34, Si41 2.34, Si52 2.40"}, "hirshfeld_charges_e": {"Si49": 0.01}, "moments_muB": {"cell": 1.0, "Si49": 0.67}, "gap_eV": {"r²SCAN+rVV10": 1.12, "HSE06-D3(BJ)": 1.47}, "band_edges_from_the_vacuum_eV": {"r²SCAN+rVV10": {"highest_filled": -5.1, "lowest_empty": -3.97}, "HSE06-D3(BJ)": {"highest_filled": -5.29, "lowest_empty": -3.82}}, "dipole_e_Å": 0.03}, {"state": "the arriving gas", "is": "a molecule of Br₂", "lengths_Å": {"Br80–Br81": 2.29}, "bonded_neighbours_Å": {"Br80": "Br81 2.29", "Br81": "Br80 2.29"}, "hirshfeld_charges_e": {"Br80": 0.0, "Br81": 0.0}, "homo_lumo_gap_eV": {"r²SCAN+rVV10": 2.64, "HSE06-D3(BJ)": 3.7}}, {"state": "the path's start", "is": "no minimum, but the point from which DFT's free relaxation began, as the potential's search placed it", "energy_eV": -0.26, "lengths_Å": {"Si49–Br80": 3.73, "Br80–Br81": 2.33}}, {"state": "the path's end", "is": "a minimum", "energy_eV": -2.04, "lengths_Å": {"Si49–Br80": 2.27, "Br80–Br81": 3.0}, "stiff_vibrations_per_cm": [2198], "bonded_neighbours_Å": {"Si49": "Br80 2.27, Si48 2.35, Si41 2.36, Si52 2.41", "Br80": "Si49 2.27", "Br81": "none"}, "hirshfeld_charges_e": {"Si49": 0.08, "Br80": 0.01, "Br81": -0.14}, "moments_muB": {"cell": 1.0, "Br81": 0.64, "Br80": 0.22}, "gap_eV": {"r²SCAN+rVV10": 0.13, "HSE06-D3(BJ)": 0.53}, "dipole_e_Å": -0.4}, {"state": "the surface after the step", "is": "a minimum", "lengths_Å": {"Si49–Br80": 2.25}, "stiff_vibrations_per_cm": [2165], "bonded_neighbours_Å": {"Si49": "Br80 2.25, Si48 2.35, Si41 2.35, Si52 2.41", "Br80": "Si49 2.25"}, "hirshfeld_charges_e": {"Si49": 0.08, "Br80": -0.09}, "gap_eV": {"r²SCAN+rVV10": 1.67, "HSE06-D3(BJ)": 2.1}, "band_edges_from_the_vacuum_eV": {"r²SCAN+rVV10": {"highest_filled": -5.46, "lowest_empty": -3.78}, "HSE06-D3(BJ)": {"highest_filled": -5.72, "lowest_empty": -3.61}}, "dipole_e_Å": -0.09}, {"state": "the leaving gas", "is": "an atom of Br", "bonded_neighbours_Å": {"Br81": "none"}, "hirshfeld_charges_e": {"Br81": 0.0}, "moments_muB": {"molecule": 1.0, "Br81": 1.0}}]}, "structures": {"about": "Positions in Å of the reacting groups and the atoms that hold them, with the vacuum along +z. The minima and saddles are r²SCAN+rVV10's. The slab is periodic in its plane, so two bonded atoms may be printed a cell apart.", "the path's start": "Si41 4.15 6.72 13.75; Si48 1.43 4.00 13.75; Si49 3.25 4.90 14.93; Si52 4.95 3.20 14.96; Br80 3.18 4.73 18.66; Br81 3.91 3.40 20.42", "the path's end": "Si41 4.17 6.74 13.70; Si48 1.42 3.99 13.73; Si49 3.26 4.91 14.87; Si52 4.97 3.21 14.95; Br80 2.71 5.63 16.96; Br81 2.66 2.80 17.95"}, "run_times": ["search for the step's paths with the learned potential PET-MAD and D3(BJ), 2 runs (81 atoms): 1,039 to 2,059 s each on 16 vCPUs (AMD EPYC).", "starts for a second search with the learned potential PET-MAD and D3(BJ), 2 runs (81 atoms): 175 to 317 s each on 8 vCPUs (AMD EPYC).", "searches for saddles and their ends with a learned potential, and not DFT, 2 runs (81 atoms): 46 to 83 s each on one shared H100.", "search for the lowest product with the learned potential PET-MAD and D3(BJ) (81 atoms): 84 s on 16 vCPUs (AMD EPYC).", "first guesses at the step's saddles with the learned potential PET-MAD and D3(BJ) (81 atoms): 146 s on 16 vCPUs (Intel Xeon).", "relaxations with a learned potential, and not DFT (80 atoms): 15 s on one shared H100.", "checks of the proposed structures with the learned potential PET-MAD and D3(BJ) (81 atoms): 18 s on 8 vCPUs (AMD EPYC).", "single points of a molecule or a capped cluster in HSE06-D3(BJ), ωB97M-V, r²SCAN+rVV10, in a triple-zeta basis, in PySCF, 5 runs (1 to 15 atoms): 13 to 253 s each on 8 vCPUs (AMD EPYC, Intel Xeon).", "CCSD(T) of a molecule or a capped cluster in a triple-zeta basis, with MP2 in a quadruple-zeta one, in PySCF, 2 runs (13 to 15 atoms): 189 to 1,883 s each on 16 vCPUs (AMD EPYC).", "CCSD(T) of a molecule or a capped cluster in a triple-zeta basis, with MP2 in a quadruple-zeta one, in PySCF, 3 runs (1 to 14 atoms): 15 to 122 s each on 8 vCPUs (AMD EPYC, Intel Xeon)."]}